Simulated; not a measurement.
{"material": "ZrO2 with La on 6.25% of the cation sites and Nb on 6.25% of the cation sites, stress-free", "series": ["Fluorite oxides with 2 La on cation sites and 2 Nb on cation sites, in a cell of 32 formula units, stress-free: the host changes", "ZrO2 with 2 X on cation sites and 2 Nb on cation sites, in a cell of 32 formula units, stress-free: the element X changes", "ZrO2 with n La on cation sites and n Nb on cation sites, in a cell of 32 formula units, stress-free: the number n changes", "ZrO2 with 2 La on cation sites and 2 X on cation sites, in a cell of 32 formula units, stress-free: the element X changes"], "method": "Plane-wave PAW DFT in our DFT code, with static nuclei, in a neutral periodic cell of 32 formula units, Zr28La2Nb2O64. Structures were searched with the learned potential PET-MAD, which also proposed the steps, and relaxed on r²SCAN+rVV10's forces at the k-point (¼, ¼, ¼). Values in r²SCAN, PBEsol and LDA are each relaxed again in that functional, on its own lattice, and HSE06's are single points on the r²SCAN+rVV10 structures. Energies, gaps and charges are taken on four k-points that include Γ, after a search for lower electronic states, which also tries spin in the main method, and in the others if the gap is narrow. A gap is between the last filled and the first empty level there, a defect's included. The smooth cutoff is centred at 570 eV, or 510 eV in HSE06. The cell's edges are free and its angles held. The polar phase's long axis is a, its polar and spacer layers alternate along b, and its polar axis is c. Space groups are those of the pure oxides. The starting state was tested for a plateau by relaxing its atoms further, towards 0.001 eV/Å, and then its cell if they moved, and any fall of over 0.5 meV per formula unit was kept. The reversed states and any minimum on a route weren't tested so. The cations are in one fixed quasi-random arrangement. Coordinations are Hoppe's effective ones, with their weighted bond lengths. The dopants' and vacancies' sites aren't searched again in the reversed state, so it can differ in energy. Uniform reversal is a climbing elastic band on which the rows of anions along c are held in step, as is the ions' net shift along a and b. The atoms are otherwise free. A barrier is its top over the starting state. That top wasn't tested for a second unstable direction, so a lower way may lie beside it. The polarisation is half the charge that a reversal moves along c, by Berry phases. Those phases, and the images' and the reversed state's energies, are at (¼, ¼, ¼). The steepest slope is the field along c at which the band's own path would run downhill throughout. Nothing is relaxed in a field, so it only estimates the intrinsic coercive field. Real films switch by nuclei and moving walls, at lower fields. The free path holds no atoms, and its barrier depends on the cell's size. It was searched with PET-MAD, on which its way between the saddles rests. The other methods have only the saddle that is highest in the main one.", "known_errors": ["The checks against measurements give mean differences, for r²SCAN+rVV10 unless another method is named. Our marks were set beforehand. A value's is in brackets, and changes between compositions or stresses have to be within 50% of their size, with 80% going the right way.", "The polarisation by the tetragonal route, against spontaneous ones inferred from Y-doped HfO2 films: 12% off on 3 values (mark 20%). This met our marks.", "That polarisation, against √3 times the remanent one of (111) HfO2 films with Ce, Y or Zr: 2.1 times as large on 5 values (mark 20%); the changes are 46% off; 2 of 2 go the right way. This missed our marks. A remanent value counts only the part of a film that is polar and switches.", "The steepest slope of a uniform reversal's energy against its polarisation, on the route where it's least, against the coercive fields along c of (111) HfO2 films with Ce, Y or Zr: 7.7 times as large on 5 values (mark 50%). This missed our marks. Films switch by nuclei and moving walls.", "Barriers have no measured values. Other dopants weren't checked, nor the effects of vacancies or strain.", "VASP's r²SCAN+rVV10 differs by 4% on 22 barriers (of 74 meV per formula unit on average).", "In undoped crystals, on 24 barriers (of 106 meV per formula unit on average), the differences from the RPA are 5% for r²SCAN+rVV10, 7% for r²SCAN, 5% for PBEsol, 9% for LDA and 12% for HSE06.", "The free path is searched twice, the second time harder, and the lower sound one is kept. ", "Our DFT code warns that the Berry phases' mesh is coarse, but 2×2×4 k-points changed 15 polarisations by 0.3% at most.", "Another quasi-random arrangement of the dopants changed 48 uniform barriers by 11% on average, and 37 meV per formula unit at most."], "doubts": ["Some of these results are doubtful; see the notes after them."], "starting_state": {"r²SCAN+rVV10": {"a_b_c_A": [5.293, 5.097, 5.116], "volume_per_cation_site_A3": 34.51, "by_element": {"La": {"coordination": 6.8, "bond_A": 2.375, "bader_charge_e": 2.15}, "Zr": {"coordination": 6.7, "bond_A": 2.147, "bader_charge_e": 2.69}, "Nb": {"coordination": 6.2, "bond_A": 2.038, "bader_charge_e": 2.87}, "O": {"coordination": 3.3, "bond_A": 2.143, "bader_charge_e": -1.33}}, "mean_anion_shifts_from_fluorite_A": {"tetragonal_along_a": 0.357, "polar_along_c": 0.279, "antipolar_along_c": 0.269}}, "gap_eV": {"r²SCAN+rVV10": 3.54, "HSE06": 4.63}}, "uniform_reversal": {"by the tetragonal structure": {"motion": "The threefold oxygens go back through their fluorite sites, and the same layers end polar.", "barrier_meV_per_formula_unit": {"r²SCAN+rVV10": 23.4, "r²SCAN": 21.7, "PBEsol": 23.2, "HSE06": 20.6}, "polarisation_uC_per_cm2": {"r²SCAN+rVV10": 51.3, "r²SCAN": 48.7, "PBEsol": 51.9, "LDA": 54.0}, "steepest_slope_as_a_field_there_and_back_MV_per_cm": {"r²SCAN+rVV10": [7.0, 7.7], "r²SCAN": [6.6, 6.9], "PBEsol": [6.9, 8.0], "LDA": [7.6, 8.2]}, "reversed_state's_energy_meV_per_formula_unit": {"r²SCAN+rVV10": -5.8, "r²SCAN": -5.8, "PBEsol": -5.5, "LDA": -5.7}, "r²SCAN+rVV10": {"tetragonal_minimum": "yes", "anions'_mean_travel_against_the_cations_A": 0.558, "effective_charge_of_an_anion_over_that_travel_e": -1.98, "images": {"charge_switched_uC_per_cm2": [0.0, 7.1, 14.6, 24.2, 30.8, 39.6, 50.7, 62.4, 71.4, 77.3, 87.5, 95.3, 102.6], "energy_meV_per_formula_unit": [0.0, 5.2, 16.1, 23.3, 20.0, 9.2, 1.1, 8.4, 18.4, 20.9, 12.1, -0.4, -5.8], "largest_force_left_eV_per_A": 0.03}}, "top": {"r²SCAN+rVV10": {"a_b_c_A": [5.285, 5.122, 5.123], "volume_per_cation_site_A3": 34.67, "by_element": {"La": {"coordination": 7.4, "bond_A": 2.401, "bader_charge_e": 2.15}, "Zr": {"coordination": 6.3, "bond_A": 2.137, "bader_charge_e": 2.69}, "Nb": {"coordination": 4.8, "bond_A": 1.957, "bader_charge_e": 2.85}, "O": {"coordination": 3.1, "bond_A": 2.131, "bader_charge_e": -1.33}}, "mean_anion_shifts_from_fluorite_A": {"tetragonal_along_a": 0.315, "polar_along_c": 0.14, "antipolar_along_c": 0.11}}, "gap_eV": {"r²SCAN+rVV10": 3.76, "HSE06": 4.85}}}, "with the layers changing roles": {"motion": "The spacer layers turn polar as the polar ones turn into spacers. Halfway is the Pbcn structure, or the tetragonal one where the antipolar shift vanishes.", "barrier_meV_per_formula_unit": {"r²SCAN+rVV10": 26.4, "r²SCAN": 23.9, "PBEsol": 26.4, "HSE06": 24.0}, "polarisation_uC_per_cm2": {"r²SCAN+rVV10": 51.7, "r²SCAN": 49.2, "PBEsol": 52.3, "LDA": 54.5}, "steepest_slope_as_a_field_there_and_back_MV_per_cm": {"r²SCAN+rVV10": [6.7, 8.1], "r²SCAN": [5.9, 7.4], "PBEsol": [6.8, 8.5], "LDA": [7.6, 8.6]}, "reversed_state's_energy_meV_per_formula_unit": {"r²SCAN+rVV10": -2.9, "r²SCAN": -2.8, "PBEsol": -2.6, "LDA": -2.6}, "antipolar_shift_near_halfway_A": {"r²SCAN+rVV10": 0.02, "r²SCAN": 0.01, "PBEsol": 0.01, "LDA": 0.01}, "r²SCAN+rVV10": {"anions'_mean_travel_against_the_cations_A": 0.562, "effective_charge_of_an_anion_over_that_travel_e": -1.98, "images": {"charge_switched_uC_per_cm2": [0.0, 6.2, 12.5, 19.1, 26.0, 34.1, 42.6, 55.5, 64.0, 71.4, 77.5, 84.5, 90.8, 97.1, 103.3], "energy_meV_per_formula_unit": [0.0, 4.1, 12.8, 21.0, 23.8, 19.9, 12.2, 9.1, 15.8, 23.3, 26.2, 21.9, 11.9, 1.8, -2.9], "largest_force_left_eV_per_A": 0.07}}, "top": {"r²SCAN+rVV10": {"a_b_c_A": [5.285, 5.122, 5.12], "volume_per_cation_site_A3": 34.65, "by_element": {"La": {"coordination": 7.5, "bond_A": 2.401, "bader_charge_e": 2.16}, "Zr": {"coordination": 6.3, "bond_A": 2.137, "bader_charge_e": 2.69}, "Nb": {"coordination": 5.4, "bond_A": 1.99, "bader_charge_e": 2.87}, "O": {"coordination": 3.1, "bond_A": 2.133, "bader_charge_e": -1.33}}, "mean_anion_shifts_from_fluorite_A": {"tetragonal_along_a": 0.313, "polar_along_c": -0.134, "antipolar_along_c": 0.109}}, "gap_eV": {"r²SCAN+rVV10": 3.6, "HSE06": 4.71}}}, "across the cation planes": {"motion": "The threefold oxygens go on through a plane of cations, by the Pbcm structure. That moves charge the opposite way to the other two routes.", "barrier_meV_per_formula_unit": {"r²SCAN+rVV10": 115.6, "r²SCAN": 127.3, "PBEsol": 119.3, "LDA": 117.5, "HSE06": 146.3}, "polarisation_uC_per_cm2": {"r²SCAN+rVV10": 67.2, "r²SCAN": 69.2, "PBEsol": 67.3, "LDA": 67.0}, "steepest_slope_as_a_field_there_and_back_MV_per_cm": {"r²SCAN+rVV10": [13.1, 12.6], "r²SCAN": [14.0, 13.4], "PBEsol": [14.0, 13.6], "LDA": [14.2, 13.9]}, "reversed_state's_energy_meV_per_formula_unit": {"r²SCAN+rVV10": 1.7, "r²SCAN": 1.8, "PBEsol": 1.4, "LDA": 1.2}, "r²SCAN+rVV10": {"anions'_mean_travel_against_the_cations_A": 0.718, "effective_charge_of_an_anion_over_that_travel_e": -2.02, "images": {"charge_switched_uC_per_cm2": [0.0, 8.5, 18.2, 31.2, 47.5, 66.7, 85.0, 101.3, 114.9, 125.7, 134.4], "energy_meV_per_formula_unit": [0.0, 6.7, 27.8, 63.9, 100.9, 115.3, 102.3, 69.5, 33.0, 9.1, 1.7], "largest_force_left_eV_per_A": 0.06}}, "top": {"r²SCAN+rVV10": {"a_b_c_A": [5.304, 5.025, 5.063], "volume_per_cation_site_A3": 33.73, "by_element": {"La": {"coordination": 6.9, "bond_A": 2.397, "bader_charge_e": 2.14}, "Zr": {"coordination": 6.2, "bond_A": 2.134, "bader_charge_e": 2.67}, "Nb": {"coordination": 5.7, "bond_A": 1.994, "bader_charge_e": 2.85}, "O": {"coordination": 3.0, "bond_A": 2.119, "bader_charge_e": -1.32}}, "mean_anion_shifts_from_fluorite_A": {"tetragonal_along_a": 0.369, "polar_along_c": 0.628, "antipolar_along_c": 0.63}}, "gap_eV": {"r²SCAN+rVV10": 3.64, "HSE06": 4.69}}}}, "easiest_uniform_route": {"r²SCAN+rVV10": "by the tetragonal structure", "r²SCAN": "by the tetragonal structure", "PBEsol": "by the tetragonal structure", "HSE06": "by the tetragonal structure"}, "lowest_free_path_found": {"search": "PET-MAD relaxed 14 paths, towards 3 reversed states. The one that was kept, by its r²SCAN+rVV10 top, began as the route by the tetragonal structure, taken as a moving front. It has 2 high summits in PET-MAD, of which r²SCAN+rVV10 refined 1.", "barrier_meV_per_formula_unit": {"r²SCAN+rVV10": 19.1, "r²SCAN": 17.2, "PBEsol": 19.3, "LDA": 17.6, "HSE06": 16.8}, "note": "Its rows of oxygen are in step at its top, as at a saddle of uniform reversal, though a single atom can lead the motion there. That top is lower than the bands above found.", "r²SCAN+rVV10": {"barrier_eV_per_cell": 0.61, "rows_of_oxygen_at_the_top": {"under a fifth of the way": 2, "on their way": 6, "over four fifths of the way": 0}}, "top": {"r²SCAN+rVV10": {"a_b_c_A": [5.282, 5.119, 5.125], "volume_per_cation_site_A3": 34.64, "by_element": {"La": {"coordination": 7.5, "bond_A": 2.406, "bader_charge_e": 2.16}, "Zr": {"coordination": 6.4, "bond_A": 2.14, "bader_charge_e": 2.69}, "Nb": {"coordination": 4.8, "bond_A": 1.959, "bader_charge_e": 2.85}, "O": {"coordination": 3.1, "bond_A": 2.135, "bader_charge_e": -1.33}}, "mean_anion_shifts_from_fluorite_A": {"tetragonal_along_a": 0.314, "polar_along_c": 0.14, "antipolar_along_c": 0.114}}, "gap_eV": {"r²SCAN+rVV10": 3.72, "HSE06": 4.82}}}, "changes": {"from": "ZrO2, stress-free", "the barrier to uniform reversal by the tetragonal structure, in meV per formula unit": {"r²SCAN+rVV10": -18.8, "r²SCAN": -19.1, "PBEsol": -18.3, "HSE06": -20.5, "methods_agree_on_the_sign": "yes"}, "the barrier to uniform reversal with the layers changing roles, in meV per formula unit": "Not compared, as the two cases' bands pass by different structures halfway.", "the barrier to uniform reversal across the cation planes, in meV per formula unit": {"r²SCAN+rVV10": -13.5, "r²SCAN": -15.1, "PBEsol": -15.5, "LDA": -13.2, "HSE06": -17.5, "methods_agree_on_the_sign": "yes"}, "the barrier on the lowest free path found, in meV per formula unit": {"r²SCAN+rVV10": -23.1, "r²SCAN": -23.6, "PBEsol": -22.3, "LDA": -20.7, "HSE06": -24.1, "methods_agree_on_the_sign": "yes"}, "the polarisation that reverses by the tetragonal structure, in μC/cm²": {"r²SCAN+rVV10": -2.4, "r²SCAN": -3.0, "PBEsol": -2.6, "LDA": -2.4, "methods_agree_on_the_sign": "yes"}, "the polarisation that reverses across the cation planes, in μC/cm²": {"r²SCAN+rVV10": 0.7, "r²SCAN": 1.4, "PBEsol": 1.1, "LDA": 0.9, "methods_agree_on_the_sign": "yes"}}, "r²SCAN+rVV10_structure_at_the_top_by_the_tetragonal_structure": {"cell_A": [[10.571, 0.0, 0.0], [0.0, 10.243, 0.0], [0.0, 0.0, 10.246]], "fractional_positions": {"La": "0.0048 0.0008 0.0151; 0.5061 0.4971 0.5129", "Zr": "0.0086 0.0055 0.5098; 0.9935 0.2510 0.2625; 0.9972 0.2476 0.7564; 0.0026 0.5028 0.0098; 0.0084 0.5040 0.5098; 0.9929 0.7454 0.2635; 0.9912 0.7455 0.7572; 0.2458 0.0039 0.2569; 0.2425 0.0040 0.7556; 0.2601 0.2427 0.0026; 0.2589 0.2437 0.5082; 0.2389 0.5053 0.7618; 0.2615 0.7462 0.0121; 0.2554 0.7507 0.5076; 0.5095 0.0052 0.0109; 0.5055 0.0008 0.5069; 0.4968 0.2457 0.2584; 0.4924 0.2419 0.7609; 0.5071 0.5073 0.0075; 0.4985 0.7480 0.2547; 0.7406 0.0106 0.2602; 0.7472 0.0011 0.7620; 0.7582 0.2507 0.0079; 0.7617 0.2440 0.5147; 0.7411 0.5073 0.2554; 0.7480 0.5010 0.7601; 0.7601 0.7514 0.0091; 0.7606 0.7443 0.5045", "Nb": "0.2389 0.5025 0.2562; 0.4933 0.7485 0.7588", "O": "0.1504 0.1421 0.1460; 0.1054 0.1406 0.3910; 0.1459 0.1288 0.6343; 0.1207 0.1482 0.8810; 0.0804 0.3983 0.1645; 0.1694 0.3980 0.3990; 0.0947 0.3842 0.6491; 0.1654 0.3963 0.9118; 0.1538 0.6241 0.1403; 0.1028 0.6376 0.3903; 0.1464 0.6321 0.6370; 0.0988 0.6357 0.8906; 0.1085 0.8716 0.1708; 0.1689 0.8992 0.4168; 0.0831 0.8895 0.6604; 0.1749 0.8821 0.9006; 0.3949 0.1287 0.1337; 0.3547 0.0978 0.3924; 0.3957 0.1233 0.6333; 0.3602 0.1045 0.8875; 0.3249 0.3758 0.1593; 0.4043 0.3348 0.4036; 0.3406 0.3672 0.6600; 0.4182 0.3498 0.9170; 0.3982 0.6245 0.1352; 0.3407 0.6117 0.3757; 0.3911 0.6377 0.6513; 0.3517 0.6077 0.8932; 0.3506 0.8756 0.1430; 0.4184 0.8461 0.4086; 0.3382 0.8710 0.6495; 0.4235 0.8484 0.9007; 0.6416 0.1348 0.1304; 0.6018 0.1279 0.3798; 0.6478 0.1178 0.6288; 0.6058 0.1383 0.8850; 0.5765 0.3983 0.1656; 0.6737 0.3774 0.3986; 0.6060 0.3722 0.6747; 0.6683 0.4060 0.9229; 0.6461 0.6327 0.1268; 0.6171 0.6440 0.3753; 0.6514 0.6375 0.6437; 0.5959 0.6452 0.8812; 0.5925 0.8925 0.1616; 0.6672 0.8960 0.4167; 0.5776 0.8830 0.6697; 0.6645 0.9012 0.9175; 0.8810 0.1340 0.1495; 0.8550 0.1102 0.3951; 0.8996 0.1180 0.6394; 0.8511 0.1272 0.8803; 0.8373 0.3745 0.1485; 0.9211 0.3546 0.4127; 0.8461 0.3641 0.6538; 0.9159 0.3621 0.9021; 0.8978 0.6258 0.1361; 0.8578 0.6084 0.3880; 0.8977 0.6156 0.6376; 0.8497 0.6122 0.8919; 0.8419 0.8676 0.1580; 0.9185 0.8540 0.4116; 0.8314 0.8621 0.6515; 0.8973 0.8537 0.8907"}}, "notes_on_the_results": {"doubts": ["The free path reaches the same state as the route by the tetragonal structure over a lower top whose rows are also in step, so that band's barrier may be only an upper bound. The rest of the free path needn't be uniform, though."]}, "run_times": ["tighter r²SCAN+rVV10 relaxations of the phases in our DFT code, 12 runs (96 atoms): 47 to 329 s each on 8 vCPUs (AMD EPYC, Intel Xeon).", "one route's r²SCAN+rVV10 relaxations and elastic bands in our DFT code, with starts and steps from PET-MAD, 3 runs (96 atoms): 517 to 1,975 s each on 8 vCPUs (AMD EPYC, Intel Xeon).", "a search for paths with PET-MAD, and its r²SCAN+rVV10 saddles in our DFT code, 2 runs (96 atoms): 2,010 to 2,496 s each on 8 vCPUs (AMD EPYC, Intel Xeon).", "r²SCAN+rVV10 single points in our DFT code, with a search for lower electronic states and Bader charges (96 atoms): 1,202 s on 8 vCPUs (AMD EPYC).", "the phases, bands and saddle relaxed again in r²SCAN, in our DFT code, with steps from PET-MAD (96 atoms): 1,549 s on 8 vCPUs (AMD EPYC).", "tighter r²SCAN relaxations of the phases in our DFT code (96 atoms): 311 s on 8 vCPUs (Intel Xeon).", "r²SCAN single points in our DFT code, with a search for lower electronic states (96 atoms): 628 s on 8 vCPUs (AMD EPYC).", "the phases, bands and saddle relaxed again in PBEsol, in our DFT code, with steps from PET-MAD (96 atoms): 1,281 s on 8 vCPUs (Intel Xeon).", "tighter PBEsol relaxations of the phases in our DFT code (96 atoms): 220 s on 8 vCPUs (Intel Xeon).", "PBEsol single points in our DFT code, with a search for lower electronic states (96 atoms): 398 s on 8 vCPUs (Intel Xeon).", "the phases, bands and saddle relaxed again in LDA, in our DFT code, with steps from PET-MAD (96 atoms): 2,178 s on 8 vCPUs (Intel Xeon).", "tighter LDA relaxations of the phases in our DFT code (96 atoms): 149 s on 8 vCPUs (AMD EPYC).", "LDA single points in our DFT code, with a search for lower electronic states (96 atoms): 255 s on 8 vCPUs (Intel Xeon).", "HSE06 single points in our DFT code, with a search for lower electronic states (96 atoms): 2,128 s on 16 vCPUs (Intel Xeon).", "r²SCAN+rVV10 single points in our DFT code, with a search for lower electronic states and Berry phases (96 atoms): 4,809 s on 8 vCPUs (Intel Xeon).", "r²SCAN single points in our DFT code, with a search for lower electronic states and Berry phases (96 atoms): 4,367 s on 8 vCPUs (Intel Xeon).", "PBEsol single points in our DFT code, with a search for lower electronic states and Berry phases (96 atoms): 672 s on 8 vCPUs (AMD EPYC 9755).", "LDA single points in our DFT code, with a search for lower electronic states and Berry phases (96 atoms): 346 s on 8 vCPUs (AMD EPYC).", "r²SCAN+rVV10 single points in our DFT code, with a search for lower electronic states, 2 runs (96 atoms): 188 to 279 s each on 8 vCPUs (AMD EPYC, Intel Xeon)."]}